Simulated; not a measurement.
{"title": "Infrared bands before and after a step. Ge₂H₆(g) → GeH₃* + GeH₃*, at the two atoms of one dimer (bare Si and bare Si) on otherwise H-covered Si₀.₅Ge₀.₅(001)-2×1", "sort": "dissociative adsorption", "process": "epitaxy on Si₀.₅Ge₀.₅ from the vapour, or its doping, pretreatment or contamination", "equation": "Ge₂H₆(g) → GeH₃* + GeH₃*", "surface": "H-covered Si₀.₅Ge₀.₅(001)-2×1: rows of dimers, eight to a cell. Each dangling bond bears H, except at the reacting site. The site is the two atoms of one dimer (Si and Si), which are bare. What it costs to uncover a site isn't counted. In the equation, * marks a group on the surface.", "molecules": ["digermane"], "series": [{"series": "dissociative adsorption, as the crystal changes (reaction: Ge₂H₆(g) → GeH₃* + GeH₃*; face: (001)-2×1; cover of the other sites: H; site: the two atoms of one dimer)", "what_changes": "the crystal", "here": "Si₀.₅Ge₀.₅, at the two atoms of one dimer (bare Si and bare Si)"}, {"series": "dissociative adsorption, as the strain changes (reaction: Ge₂H₆(g) → GeH₃* + GeH₃*; crystal: Si₀.₅Ge₀.₅; face: (001)-2×1; cover of the other sites: H; at the two atoms of one dimer (bare Si and bare Si))", "what_changes": "the strain", "here": "none"}, {"series": "dissociative adsorption, as the reaction changes (crystal: Si₀.₅Ge₀.₅; face: (001)-2×1; cover of the other sites: H; at the two atoms of one dimer (bare Si and bare Si))", "what_changes": "the reaction", "here": "Ge₂H₆(g) → GeH₃* + GeH₃*"}], "method": {"structures": "The slab has 7 atomic layers, and was built at the weighted mean of the r²SCAN+rVV10 lattice constants of Si and Ge. Its atoms are in one fixed random arrangement, apart from the site's, and other arrangements would give other values. Its lowest two layers are held, as is the underside's ending of H. The top's reconstruction and cover were chosen, and weren't tested against others. A learned potential (or in a few steps a rule) proposed the step's product, and r²SCAN+rVV10 in our DFT code relaxed it and the surface before the step. Lower forms may exist. The periodic cell is 15.69 by 15.69 Å at 90°, with about 10 Å of vacuum along z. For this record each method relaxed all but the 64 held atoms again, in that same cell, by our quasi-Newton optimiser on VASP's forces, to 0.015 eV/Å unless a doubt says otherwise.", "dft": "Plane-wave PAW DFT in VASP 6.6.1, with a cutoff of 520 eV, the single k-point (0.25, 0.25), Gaussian smearing of 0.02 eV, a dipole correction, and no spin unless a note says so. The slab's Ge has no semicore shells, but for some or all of the atoms that move. A value is r²SCAN+rVV10's unless it names another method.", "vibrations": "Each method's force constants are from central differences of its forces, at ±0.03 Å, or ±0.015 Å for an H on C, N, O, F or another H. Only the atoms whose positions are listed move: the added and the reacting groups, some other groups whose bond to H the step stretches, shortens or turns, and some of the atoms that hold them. The others are held in place, and atoms that a translation of the slab relates share their constants.", "bands": "A band gathers nearby modes with one assignment, and gives their summed intensity and their mean wavenumber, weighted by the intensities of r²SCAN+rVV10's modes. Another method's modes, and those with every moving H replaced by D, are matched by overlap, and left out where that is poor. Modes under 300 cm⁻¹ aren't given, nor the slab's own, nor most that are dark because like groups move out of phase. A band's coupling is the kinetic energy that the held neighbours would have as free masses, as a share of its own. It's stated from 4%, where the band is less sure, and the band is left out from 8%, or from 30% for a ligand's own motion. Some that are given still lie among the slab's own phonons, and would mix with them.", "assignments": "Our code makes the assignments, by each bond's share of the potential energy and the bends' kinetic energies. Shares are rough for bends, and for bonds in a ring or a bridge, so a name with a share under half is unsure too. “On” lists a group's bonded neighbours, and a dash says nothing of a bond's order. Symmetric and antisymmetric compare a bridge's bonds to like atoms, and otherwise the like bonds of the atom that is named first. A force constant is the Cartesian one between the bond's two atoms, along the bond, and not a valence one.", "intensities": "An intensity is the usual double-harmonic one, per mole of cells, for only the named directions of the field. The normal one is from the slope of the whole cell's dipole, so it includes the slab's screening, and is that for a field in the vacuum. That slope is found from the forces in fields of ±0.1 V/Å. The in-plane one sums both directions, from PBEsol's Born charges by perturbation theory, with no dipole correction. These are rough on so few k-points, and what their sum misses zero by is taken off the slab's own heavy atoms. ", "anharmonicity": "“With anharmonicity” is an estimate for stretches of H, which takes each bond as a Morse oscillator whose exponent is from DFT's forces at ±0.06 Å, with one exponent for all of a carbon's H. It's rough for hydrogen-bonded groups."}, "known_errors": ["Against 31 measured bands of groups on semiconductors, r²SCAN+rVV10's wavenumbers (with anharmonicity for stretches of H, and otherwise harmonic) are a median 0.6% off, or 12 cm⁻¹, with 12 too high. 30 are within 6%, and the worst is 7% off. Of 23 differences of 20 cm⁻¹ or more between like bands, 23 have the right sign, and their median error is 30%. That passed our marks, which were a median of 2.5%, nine in ten within 6%, four signs in five, and differences to 50%.", "Intensities weren't checked on surfaces. In 21 measured bands of 8 small gases, r²SCAN+rVV10's are a median 18% off, and lie between 0.7 and 1.6 times the measured ones, which are themselves unsure by 10 to 20%.", "On 10 structures, letting one more shell of atoms move moved the bands above 1200 cm⁻¹ by a median of under 0.1% (at most 0.9%), and moved or split the lower ones by a median 0.7% (at most 7.4%). The former's intensities of over 10 km/mol changed by a median of under 1% (at most 87%).", "On 10 structures, a cutoff of 800 eV with finer grids (or on a metal a finer k-mesh and semicore shells) moved the bands above 1200 cm⁻¹ by a median 0.4% (at most 0.9%), and moved or split the lower ones by a median 0.2% (at most 2.1%). The former's intensities of over 10 km/mol changed by a median 3% (at most 25%).", "Wavenumbers are unscaled, and are for this one structure at rest, with its periodic images moving in phase. Overtones, Fermi resonances, line widths, temperature, other conformers and sites, and coupling to groups that are held are all left out."], "after_the_step": {"moving_atoms": "Ge₂Si₂H₆", "modes_given": "18 of 30", "bands": [{"assignment": "antisymmetric Ge–H stretch of GeH₃ on Si", "at": "Ge159 Ge160", "modes": 4, "harmonic_per_cm": {"r²SCAN+rVV10": 2138, "rev-vdW-DF2": 2062, "PBEsol": 2081}, "range_per_cm": [2132, 2142], "with_anharmonicity_per_cm": 2061, "harmonic_with_D_per_cm": 1524, "bond_Å": {"r²SCAN+rVV10": 1.53, "rev-vdW-DF2": 1.542, "PBEsol": 1.537}, "force_constant_eV_per_Å2": 15.6}, {"assignment": "symmetric Ge–H stretch of GeH₃ on Si", "at": "Ge159 Ge160", "modes": 2, "harmonic_per_cm": {"r²SCAN+rVV10": 2117, "rev-vdW-DF2": 2037, "PBEsol": 2056}, "range_per_cm": [2115, 2120], "with_anharmonicity_per_cm": 2039, "harmonic_with_D_per_cm": 1501, "bond_Å": {"r²SCAN+rVV10": 1.531, "rev-vdW-DF2": 1.543, "PBEsol": 1.538}, "force_constant_eV_per_Å2": 15.6}, {"assignment": "antisymmetric deformation of GeH₃ on Si", "at": "Ge159 Ge160", "modes": 4, "harmonic_per_cm": {"r²SCAN+rVV10": 879, "rev-vdW-DF2": 847, "PBEsol": 842}, "range_per_cm": [875, 881], "harmonic_with_D_per_cm": 624}, {"assignment": "umbrella of GeH₃ on Si", "at": "Ge159 Ge160", "modes": 2, "harmonic_per_cm": {"r²SCAN+rVV10": 772, "rev-vdW-DF2": 745, "PBEsol": 734}, "range_per_cm": [765, 781], "by_field_per_cm": {"normal": 781, "in_plane": 765}, "harmonic_with_D_per_cm": 554}, {"assignment": "rock of GeH₃ on Si", "at": "Ge159 Ge160", "share_percent": 65, "mixed_with": "motion of the slab's own bonds (31%)", "modes": 4, "harmonic_per_cm": {"r²SCAN+rVV10": 469, "rev-vdW-DF2": 452, "PBEsol": 450}, "range_per_cm": [462, 487], "harmonic_with_D_per_cm": 385, "normal_intensity_km_per_mol": {"r²SCAN+rVV10": 0.8, "rev-vdW-DF2": 0.9, "PBEsol": 0.7}}, {"assignment": "Si–Ge stretch of GeH₃ on Si", "at": "Ge159 Ge160", "share_percent": 56, "mixed_with": "motion of the slab's own bonds (41%)", "modes": 2, "harmonic_per_cm": {"r²SCAN+rVV10": 414, "rev-vdW-DF2": 398, "PBEsol": 402}, "normal_intensity_km_per_mol": {"r²SCAN+rVV10": 0.0, "rev-vdW-DF2": 0.0, "PBEsol": 0.0}, "bond_Å": {"r²SCAN+rVV10": 2.373, "rev-vdW-DF2": 2.388, "PBEsol": 2.374}, "force_constant_eV_per_Å2": 8.6}], "agreement": "rev-vdW-DF2's wavenumbers lie a mean 3.7% below r²SCAN+rVV10's, and it agrees on the order of 3 of 3 pairs of bands 20 to 200 cm⁻¹ apart. PBEsol's wavenumbers lie a mean 3.6% below r²SCAN+rVV10's, and it agrees on the order of 3 of 3 pairs of bands 20 to 200 cm⁻¹ apart."}, "difference_spectrum": {"about": "r²SCAN+rVV10's harmonic spectrum of the moving groups alone, after the step less before, for a field along the normal, with Gaussian lines 20 cm⁻¹ wide at half height. These are its largest peaks above 950 cm⁻¹ that come from the bands given, each as the km/mol of one line of the same height. A band that only shifts makes a loss beside a gain, though one of the two can be too low or too weak to be listed. Gases aren't included. Nor are any groups that were held, whose intensities can change by as much or more, as an adsorbate screens or turns them.", "peaks": [{"per_cm": 2120, "mostly": "symmetric Ge–H stretch of GeH₃ on Si"}]}, "notes": ["No bands were calculated before the step, where the reacting site has only bare atoms."], "run_times": ["r²SCAN+rVV10 relaxation in VASP, after a rough warm-up in PBEsol (166 atoms): 1,456 s on 32 vCPUs (AMD EPYC).", "r²SCAN+rVV10 force constants and dipole derivatives by finite differences in VASP, after a rough warm-up in PBEsol, 3 runs (166 atoms): 6,415 to 16,734 s each on 32 vCPUs (AMD EPYC).", "r²SCAN+rVV10 forces in two fields along the normal in VASP, after a rough warm-up in PBEsol (166 atoms): 1,911 s on 32 vCPUs (AMD EPYC).", "rev-vdW-DF2 relaxation in VASP, after a rough warm-up in PBEsol (166 atoms): 2,158 s on 16 vCPUs (AMD EPYC).", "rev-vdW-DF2 force constants and dipole derivatives by finite differences in VASP, after a rough warm-up in PBEsol, 2 runs (166 atoms): 10,375 to 25,899 s each on 16 vCPUs (AMD EPYC, Intel Xeon).", "rev-vdW-DF2 forces in two fields along the normal in VASP, after a rough warm-up in PBEsol (166 atoms): 1,166 s on 16 vCPUs (AMD EPYC).", "PBEsol relaxation in VASP, after a rough warm-up in PBEsol (166 atoms): 1,066 s on 16 vCPUs (AMD EPYC).", "PBEsol force constants and dipole derivatives by finite differences in VASP, after a rough warm-up in PBEsol, 2 runs (166 atoms): 5,648 to 8,214 s each on 16 vCPUs (AMD EPYC).", "PBEsol Born charges by perturbation theory in VASP, after a rough warm-up in PBEsol (166 atoms): 3,315 s on 16 vCPUs (Intel Xeon).", "PBEsol forces in two fields along the normal in VASP, after a rough warm-up in PBEsol (166 atoms): 1,022 s on 16 vCPUs (AMD EPYC)."]}